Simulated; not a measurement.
{"formula": "PtIn2", "space_group": "C2/m", "property": "electric field gradients and quadrupole couplings", "method": {"name": "r²SCAN", "program": "dft", "known_error": "These runs use's own PAW data, which differ from the ground state's."}, "notes": ["The gradients are for atoms at rest. Vzz is the tensor's principal value of largest size. A coupling is the size of eQVzz/h, for the isotope's tabulated quadrupole moment Q (Stone, IAEA, INDC(NDS)-0833, 2021). A site's number counts its element's sites in the structure's order.", "Spin–orbit coupling is left out, which can move the gradients at and beside Pt and In. In our tests it moved some heavy elements' by next to nothing, and Bi's in Bi₂Se₃ by over half.", "We haven't compared a gradient at Pt with measurement, so the known error doesn't cover it."], "caution": "Some of these results are doubtful; see the notes after them.", "values": {"sites": {"Pt": {"Vzz_1e21_V_per_m2": -18.4, "asymmetry": 0.66, "Vzz_axis": "towards a neighbouring Pt"}, "In1": {"Vzz_1e21_V_per_m2": -10.9, "asymmetry": 0.04, "isotope": "115In", "quadrupole_coupling_size_MHz": 204, "highest_NQR_line_MHz": 34.0}, "In2": {"Vzz_1e21_V_per_m2": 9.78, "asymmetry": 0.99, "isotope": "115In", "quadrupole_coupling_size_MHz": 183, "highest_NQR_line_MHz": 27.9}}}, "structure": {"cell": {"a": 9.71, "b": 3.82, "c": 7.64, "beta": 117.76}, "sites": [["Pt", "4i", 0.1443, 0, 0.182], ["In", "4i", 0.1619, 0, 0.5677], ["In", "4i", 0.4067, 0, 0.1216]], "relaxed_in": "r²SCAN", "starting_structure": "a calculated one from the Alexandria database"}, "ground_state": {"method": "r²SCAN", "program": "dft", "energy_above_hull_meV_per_atom": 105, "magnetic_order": "none"}, "notes_on_the_results": {"notes": ["By Löwdin's projections in the DFT code, Pt's d orbitals hold 9.09 electrons, and dxy + dx²−y² − (dxz + dyz)/2 − dz² is +0.04, with z along the axis of Vzz. These counts move charge from anions to cations, so they compare only between sites with like neighbours, and to about 0.03 electron. A positive imbalance makes Vzz more positive, but uneven p orbitals, which aren't counted, often outweigh it.", "The gradient at Pt is what is left of large parts that cancel.", "At In1 and In2, a coarser mesh of k-points may change the gradient by up to a quarter, or by 0.04 × 10²¹ V/m² where it is small.", "Where the asymmetry is near 1, Vzz's sign and axis say little.", "The remaining notes are on the crystal's structure and ground state.", "The crystal lies 105 meV per atom above another structure of this formula, a measured one (COD 9009697) in space group Fm-3m."]}, "run_times": {"this_property": ["r²SCAN single point with electric field gradients (6 atoms, 3,240 k-points): 23 s on 16 vCPUs (Intel Xeon).", "r²SCAN single point with electric field gradients on a coarser k-mesh as a check (6 atoms, 1,512 k-points): 86 s on 4 vCPUs (Intel Xeon).", "r²SCAN single point (6 atoms, 800 k-points): 27 s on 4 vCPUs (AMD EPYC).", "Together these used 14 vCPU-minutes."]}}